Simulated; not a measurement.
{"formula": "Tl2Ba2PbCu2O8", "space_group": "I4/mmm", "property": "relaxed structure and formation energy", "method": {"name": "r²SCAN", "program": "dft", "known_error": "On oxides and halides in our tests, it missed measured formation enthalpies by 0.07 eV per atom and volumes by 1% on average. Its competing phases and elements may have used any of our builds. Put on one zero, their energies agreed within 0.13 meV per atom in nine of ten, but about one magnetic run in fifty ended in another state."}, "notes": ["A learned potential took the relaxation's first steps, and DFT finished it. No distortion of lower symmetry was looked for, except any that an order of spins or orbitals brings, so the crystal may be unstable against one.", "The values with spin–orbit coupling rest on a further run, with no atom moved and the spins started along c. All the others leave it out. In our tests on four compounds of Pb, formation energies lay 0.12 eV per atom below measured enthalpies on average without the coupling, and 0.03 below with it.", "The hull is built from a list of measured and predicted phases of these elements, in the same method. Most of those were relaxed by a learned potential and then loosely by DFT, which in a few left the potential's cell as it was.", "In our tests the cohesive energies of 22 transition metals missed by 0.4 eV per atom on average, and a compound carries its elements' errors in proportion.", "Without spin–orbit coupling, which lowers free atoms of Tl, Pb, Bi and Po, the cohesive energy is too high.", "A label such as O1 counts that element's sites, in the structure's order.", "Our list of phases has no other structure of this formula, so none was compared.", "r²SCAN binds monovalent Cu in oxides too weakly against divalent Cu and the metal, by about 0.1 eV for each Cu atom in our test against measurement. So it makes Cu₂O unstable against CuO and Cu, though the real one is stable.", "Its gap is called direct or indirect in the zone of the magnetic cell, which is twice as large as the crystal's primitive cell and folds its bands.", "r²SCAN can choose the wrong magnetic order, or give one to a crystal that really has none."], "caution": "Some of these results are doubtful; see the notes after them.", "values": {"formation_energy_eV_per_atom": -1.395, "energy_above_hull_meV_per_atom": 54, "cohesive_energy_eV_per_atom": 4.17, "band_gap_eV": 0.09, "gap_is_direct": false, "least_direct_gap_eV": 0.52, "density_g_per_cm3": 8.21, "volume_Å3_per_atom": 15.45, "magnetic_order": "antiferromagnetic", "kind_of_order_is_decided_in_this_method": true, "net_moment_μB_per_formula_unit": 0.0, "formation_energy_with_spin_orbit_eV_per_atom": -1.366, "band_gap_with_spin_orbit_eV": 0.11, "dimensions_of_bonding": 3, "is_polar": false, "nearest_neighbours_Å": {"Cu–O": 1.94, "Tl–O": 1.99, "Pb–O": 2.66, "Ba–O": 2.7}, "neighbours": {"Tl": "6 O (1 at 1.99, 1 at 2.03 and 4 at 2.75 Å, the nearest two 180° apart)", "Ba": "9 O (4 at 2.70, 4 at 2.88 and 1 at 3.07 Å)", "Pb": "8 O at 2.66 Å [distorted PbO₈ cube]", "Cu": "5 O (4 at 1.94 and 1 at 2.80 Å) [CuO₄ square]", "O1": "5 Tl (1 at 2.03 and 4 at 2.75 Å) and 1 Ba at 3.07 Å", "O2": "1 Tl at 1.99 Å, 1 Cu at 2.80 Å and 4 Ba at 2.88 Å", "O3": "2 Cu at 1.94 Å (177° apart), 2 Pb at 2.66 Å and 2 Ba at 2.70 Å"}, "shortest_distances_of_other_pairs_Å": {"Pb–Cu": 3.27, "Ba–Cu": 3.35, "Cu–Cu": 3.55, "Tl–Tl": 3.55, "Ba–Pb": 3.7, "Ba–Ba": 3.88, "Pb–Pb": 3.88, "Tl–Ba": 3.96}, "lowest_mixture_of_other_formulas": [{"formula": "Ba2Cu3O6", "space_group": "P2/m", "share_of_atoms": 0.367, "formation_energy_eV_per_atom": -1.609, "structure_is_from": "Alexandria"}, {"formula": "BaPbO3", "space_group": "Imma", "share_of_atoms": 0.333, "formation_energy_eV_per_atom": -1.915, "structure_is_from": "the Materials Project"}, {"formula": "Tl4O3", "space_group": "P2_1/m", "share_of_atoms": 0.233, "formation_energy_eV_per_atom": -0.727, "structure_is_from": "the Materials Project"}, {"formula": "CuO", "space_group": "C2/c", "share_of_atoms": 0.067, "formation_energy_eV_per_atom": -0.771, "structure_is_from": "the Materials Project"}], "energy_above_that_mixture_meV_per_atom": 54}, "structure": {"cell": {"a": 3.884, "c": 30.724}, "sites": [["Tl", "4e", 0, 0, 0.2866], ["Ba", "4e", 0, 0, 0.1204], ["Pb", "2a", 0, 0, 0], ["Cu", "4e", 0, 0, 0.4422], ["O", "4e", 0, 0, 0.2204], ["O", "4e", 0, 0, 0.3513], ["O", "8g", 0, 0.5, 0.0593]], "relaxed_in": "r²SCAN", "before_relaxation": {"source": "a calculated one from the Open Quantum Materials Database", "space_group": "I4/mmm", "cell": {"a": 3.864, "c": 30.525}, "sites": [["Tl", "4e", 0, 0, 0.2869], ["Ba", "4e", 0, 0, 0.1214], ["Pb", "2a", 0, 0, 0], ["Cu", "4e", 0, 0, 0.4421], ["O", "4e", 0, 0, 0.2193], ["O", "4e", 0, 0, 0.3526], ["O", "8g", 0, 0.5, 0.0593]]}}, "notes_on_the_results": {"notes": ["Through its 6 O, Tl shares edges with 8 Tl and 4 Ba, and corners with 4 Tl (Tl–O–Tl 171°), 1 Ba and 1 Cu. Through its 9 O, Ba shares faces with 4 Ba, 1 Pb and 4 Cu, edges with 4 Tl, and corners with 1 Tl, 4 Ba and 4 Pb. Through its 8 O, Pb shares faces with 2 Ba, edges with 4 Pb and 8 Cu, and corners with 8 Ba. Through its 5 O, Cu shares faces with 4 Ba, edges with 4 Pb, and corners with 1 Tl and 4 Cu (Cu–O–Cu 177°).", "The formation energy is relative to hcp Tl, bcc Ba, fcc Pb, fcc Cu and O₂ molecules.", "Spin–orbit coupling changes the gap by at most a third, and on average narrows the direct gaps by under a third of the least one, so the bands are taken not to be inverted by it. Its band edges weren't searched for again with spin–orbit coupling, so its gap with that may be too wide.", "Without a U, the gap in r²SCAN of a compound with moments on an open d shell can be several times too narrow."]}, "run_times": {"relaxation_and_ground_state": ["The learned potential PET-MAD, first guess at the structure, which DFT may not use (15 atoms): 9 s on 4 vCPUs (AMD EPYC).", "r²SCAN single point, 7 runs (15 atoms): from 7 s (81 k-points, light settings) to 26 s (200 k-points, spin-polarised, light settings) on 4 vCPUs (Intel Xeon), summing to 2.1 min.", "r²SCAN single point, 11 runs (spin-polarised): from 8 s (30 atoms, 64 k-points, light settings) to 72 s (30 atoms, 196 k-points) on 16 vCPUs, summing to 6.2 min.", "r²SCAN relaxation, 5 runs (spin-polarised, 5 steps): from 26 s (15 atoms, 200 k-points) to 58 s (30 atoms, 96 k-points) on 16 vCPUs (Intel Xeon), summing to 3.0 min.", "r²SCAN single point with band energies, 3 runs (30 atoms, spin-polarised): from 28 s (30 k-points, bands at 8 k-points) to 99 s (196 k-points, bands at 61 k-points) on 16 vCPUs (Intel Xeon), summing to 3.2 min.", "r²SCAN+SOC single point with band energies (30 atoms, 30 k-points, bands at 8 k-points): 87 s on 16 vCPUs (Intel Xeon).", "Together these used 3.8 vCPU-hours."]}}